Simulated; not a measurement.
{"formula": "V2O3", "space_group": "P-1", "property": "altermagnetism and spin splitting", "method": {"name": "r²SCAN+U (U = 1 eV on V)", "program": "dft", "known_error": "Its classing of a given order agreed with a second analysis for all 137 antiferromagnets in our tests, so it is as sure as the calculated order and structure."}, "notes": ["The remaining notes are on the crystal's structure and ground state.", "In our tests on oxides, the gap in r²SCAN with a U missed measured ones by 0.5 eV on average, and was about as often too wide as too narrow.", "r²SCAN+U can choose the wrong magnetic order, or give one to a crystal that really has none.", "With a U, an order of the d orbitals can distort a crystal far more than it really does."], "caution": "The crystal's structure or ground state is in some doubt; see the notes after the results.", "values": {"is_altermagnet": false, "largest_spin_moment_within_a_sphere_μB": 1.52}, "measured": ["Measured on V2O3 (monoclinic): ordered moment 1.2 μB (for V, low-temperature phase).", "Measured on V2O3 (monoclinic, C2/c): ordered moment 1.2 μB (for V, antiferromagnetic phase).", "Measured on V2O3 (phase not stated): ordered moment 1.2 μB (for V, antiferromagnetic insulating phase)."], "structure": {"cell": {"a": 5.074, "b": 5.084, "c": 5.579, "alpha": 90.75, "beta": 116.88, "gamma": 119.15}, "sites": [["V", "1a", 0, 0, 0], ["V", "1g", 0, 0.5, 0.5], ["V", "2i", 0.3848, 0.1937, 0.5726], ["O", "2i", 0.1048, 0.8895, 0.7237], ["O", "2i", 0.1737, 0.7894, 0.275], ["O", "2i", 0.4922, 0.6044, 0.7204]], "relaxed_in": "r²SCAN+U (U = 1 eV on V)", "starting_structure": "a calculated one from the Alexandria database"}, "ground_state": {"method": "r²SCAN+U", "program": "dft", "energy_above_hull_meV_per_atom": 62, "magnetic_order": "antiferromagnetic"}, "notes_on_the_results": {"notes": ["In the calculated order, spins are parallel out to 2.94 Å, and opposed in all of the V2–V3 pairs at 2.96 Å and in all at 2.99 Å. An element's sites are numbered as they come in the structure. The real crystal's pattern can be another.", "It isn't an altermagnet, since a translation takes one spin's atoms to the other's, which makes the two spins' bands the same at every k-point. None of the orders that were searched is one.", "The remaining notes are on the crystal's structure and ground state.", "The crystal's relaxation began in space group R-3 with 10 atoms in the primitive cell, and didn't keep that symmetry.", "The crystal lies 62 meV per atom above another structure of this formula, a measured one (COD 1532125) in space group C2/c.", "Against the structure on which the magnetic orders were first compared, the lowest one's relaxation strains the crystal by up to 1.1% and shifts atoms by up to 0.05 Å."]}}